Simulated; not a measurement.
{"material": "amorphous As₄₀Ge₂₀Te₄₀", "family": "infrared chalcogenide glasses", "design": {"base": "Te", "second": "Ge", "second_percent": 20, "third": "As", "third_percent": 40, "fourth": null, "fourth_percent": 0}, "nominal_atomic_percent": {"As": 40.0, "Ge": 20.0, "Te": 40.0}, "method": "One cell of this glass, which learned potentials quenched from the melt and DFT then relaxed. One cell's values scatter about the glass's. The melts were cooled under a load, which was chosen to bring six trial glasses near their measured densities. So fast a quench leaves more disorder than a real glass has, and the composition may really crystallise or unmix. VASP then calculated the cells in r²SCAN+rVV10 at one k-point, without spin. A cell counts as relaxed if no force is over 0.15 eV/Å. A learned potential proposes how the ions follow a strain or a field, and directions in which it slides are pinned. That can leave one cell's modulus a fifth too high. The moduli are Voigt's averages, an upper bound. Neighbours are counted within 0.4 Å of the sum of their covalent radii but not across four-membered rings, and their means are over the atoms. The mean bond length averages each kind of bond's median. The formation energy is from the elements' crystals and molecules, whose runs had their own cutoff and k-meshes, with no correction. The electrons' responses are plain r²SCAN's. The spectrum is of independent electrons on a finer mesh, with the empty bands raised by HSE06's shift. Tauc's line is fitted where α is 100,000 to 400,000 per cm. The index is at 1550 nm, from that spectrum alone. The index leaves out the defects' absorption, below the Tauc gap or under 0.25 eV in r²SCAN. A nearly gapless cell's index can be a fifth from the others'.", "check_against_measurements": {"summary": "Against measurements on chalcogenide films and glasses, this method's mean error, and its root-mean-square error in a change, were: density 3% low and 4% (32 cases, and 1 with no value); Young's modulus 14% low and 20% (32 cases); index 7% high and 11% (18 cases); dielectric constant κ 4% high and 24% (8 cases, and 2 with no value); Tauc gap 22% low and 29% (27 cases). Over amorphous materials of all sorts, they were 1% high and 2% for 50 bond lengths, and 1% high and 13% for 53 coordination numbers. Between like materials the Tauc gap did no better than predicting no change. There were too few cases to judge dielectric constant κ. No formation energy or thermal conductivity was compared.", "properties": {"density": {"bar": "met", "least_change_taken_as_resolved": "10%"}, "Young's modulus": {"bar": "missed, with an error in a change of 20%, against a bar of 13% and 44% for predicting no change", "least_change_taken_as_resolved": "22%"}, "refractive index": {"bar": "missed, with an error in a change of 11%, against a bar of 3.5% and 22% for predicting no change", "least_change_taken_as_resolved": "13%"}, "mean bond length": {"bar": "missed, with an error in a change of 2.7% among films, against a bar of 2% and 22% for predicting no change", "least_change_taken_as_resolved": "4%"}, "mean coordination number": {"bar": "missed, with an error in a change of 13% (15% among films), against a bar of 10% and 69% for predicting no change", "least_change_taken_as_resolved": "17%"}}, "failed": {"Tauc gap, between like materials": "an error in a change of 29%, against a bar of 9% and 24% for predicting no change"}}, "atoms_in_the_cell": {"As": 40, "Ge": 20, "Te": 40}, "density_g_per_cm3": 5.102, "youngs_modulus_gpa": 20.886, "mean_coordination": 2.82, "mean_bond_length_angstrom": 2.57, "formation_energy_ev_per_atom": 0.077, "bulk_modulus_gpa": 16.808, "shear_modulus_gpa": 8.077, "failures": [], "structure_from_the_learned_potential": {"cubic_cell_side_angstrom": 14.611, "positions_angstrom": {"As": [[8.463, 2.109, 4.676], [8.665, 11.434, 10.025], [9.986, 3.886, 2.091], [9.746, 9.281, 9.455], [5.44, 8.413, 1.165], [3.097, 1.256, 1.938], [13.685, 1.549, 7.376], [13.331, 8.696, 5.066], [8.306, 14.382, 3.897], [13.605, 8.992, 9.037], [7.141, 5.393, 3.63], [1.625, 8.153, 11.435], [0.228, 4.83, 9.084], [11.602, 14.604, 2.415], [2.318, 10.448, 10.842], [10.787, 2.401, 5.555], [5.326, 10.836, 1.461], [14.283, 8.617, 12.893], [1.311, 1.9, 8.458], [10.555, 12.692, 11.006], [5.345, 8.043, 11.348], [0.033, 13.966, 14.576], [8.704, 5.066, 7.858], [0.041, 10.998, 10.149], [7.079, 7.474, 13.036], [12.812, 2.002, 9.622], [12.928, 7.717, 11.003], [9.281, 14.564, 1.613], [13.974, 6.511, 6.05], [7.444, 13.098, 14.506], [6.187, 4.807, 1.414], [7.684, 11.559, 1.824], [3.952, 14.346, 0.17], [1.804, 14.17, 9.221], [12.447, 4.406, 9.213], [11.242, 10.536, 7.879], [8.117, 9.723, 12.79], [14.022, 11.024, 12.501], [10.81, 8.76, 11.636], [8.203, 2.92, 13.002]], "Ge": [[6.265, 6.189, 9.932], [6.688, 3.821, 7.162], [3.055, 9.728, 8.594], [0.421, 7.105, 8.22], [11.599, 2.344, 3.179], [14.065, 13.534, 10.109], [11.58, 10.944, 12.399], [0.688, 0.62, 1.992], [13.313, 3.397, 14.274], [8.75, 2.208, 0.752], [10.4, 2.517, 11.964], [2.658, 13.028, 7.204], [2.411, 3.501, 0.349], [3.231, 0.967, 12.781], [3.646, 8.082, 2.913], [7.02, 7.771, 2.917], [2.277, 14.494, 5.294], [9.287, 13.704, 12.852], [0.46, 6.628, 2.231], [8.941, 9.967, 0.502]], "Te": [[1.55, 4.456, 11.294], [2.164, 12.486, 0.073], [5.56, 10.395, 8.489], [6.35, 2.207, 1.767], [11.272, 11.134, 0.372], [10.684, 13.496, 4.645], [7.084, 9.533, 4.833], [10.865, 8.777, 5.956], [5.25, 3.847, 9.346], [9.333, 7.754, 1.783], [8.506, 6.093, 11.278], [3.041, 7.209, 8.092], [0.6, 5.363, 13.956], [9.058, 12.063, 7.482], [3.655, 5.165, 2.059], [14.105, 3.005, 2.461], [6.076, 11.364, 12.927], [2.685, 2.239, 6.275], [1.56, 8.942, 1.505], [10.372, 5.038, 5.794], [4.074, 14.428, 10.575], [7.391, 0.716, 11.858], [1.558, 6.327, 4.68], [5.164, 4.702, 5.189], [10.223, 1.577, 9.539], [4.21, 14.098, 3.656], [11.394, 0.62, 13.512], [0.622, 1.204, 12.761], [13.418, 13.556, 7.505], [3.497, 7.746, 13.211], [1.611, 10.748, 6.689], [5.266, 12.936, 7.366], [11.397, 5.177, 0.346], [4.266, 3.327, 13.062], [7.344, 1.321, 6.9], [7.148, 7.228, 7.66], [12.632, 7.375, 2.896], [0.04, 13.86, 4.108], [4.662, 10.575, 4.119], [11.935, 4.649, 11.81]]}}, "structure_relaxed_by_dft": {"cubic_cell_side_angstrom": 14.596, "positions_angstrom": {"As": [[8.482, 1.955, 4.682], [8.698, 11.656, 9.957], [9.984, 3.85, 2.229], [9.673, 9.474, 9.319], [5.214, 8.388, 1.392], [3.088, 1.218, 1.833], [13.668, 1.601, 7.323], [13.373, 8.75, 4.932], [8.329, 14.189, 3.906], [13.575, 9.064, 8.914], [7.24, 5.394, 3.673], [1.498, 7.929, 11.304], [0.246, 4.821, 8.994], [11.608, 14.534, 2.302], [2.29, 10.254, 10.845], [10.798, 2.124, 5.635], [5.287, 10.84, 1.533], [14.126, 8.462, 12.76], [1.361, 1.991, 8.314], [10.615, 12.815, 10.989], [5.198, 8.036, 11.165], [14.582, 14.061, 14.373], [8.774, 4.845, 8.04], [0.068, 10.971, 10.13], [6.893, 7.701, 13.009], [12.752, 2.075, 9.572], [12.802, 7.717, 10.798], [9.258, 14.503, 1.601], [13.789, 6.574, 6.017], [7.398, 13.139, 14.502], [6.22, 4.784, 1.493], [7.668, 11.541, 1.775], [3.938, 14.39, 14.592], [1.887, 14.268, 9.123], [12.412, 4.473, 9.232], [11.244, 10.648, 7.757], [7.988, 9.894, 12.582], [13.985, 10.888, 12.458], [10.699, 8.794, 11.467], [8.128, 2.962, 13.062]], "Ge": [[6.271, 6.094, 9.98], [6.73, 3.698, 7.256], [3.11, 9.639, 8.599], [0.459, 7.119, 8.119], [11.583, 2.228, 3.247], [14.208, 13.537, 10.095], [11.534, 10.947, 12.299], [0.693, 0.507, 1.921], [13.344, 3.35, 14.555], [8.764, 2.204, 0.822], [10.358, 2.621, 12.015], [2.81, 13.013, 7.19], [2.485, 3.531, 0.481], [3.234, 1.15, 12.66], [3.598, 8.208, 3.348], [6.991, 7.768, 2.943], [2.356, 14.344, 5.19], [9.294, 13.738, 12.879], [0.332, 6.762, 2.303], [8.866, 10.004, 0.322]], "Te": [[1.513, 4.481, 11.191], [2.098, 12.568, 14.361], [5.56, 10.452, 8.907], [6.357, 2.197, 1.882], [11.245, 11.064, 0.298], [10.752, 13.327, 4.525], [7.271, 9.536, 4.855], [10.901, 8.816, 5.889], [5.275, 3.722, 9.433], [9.066, 7.634, 1.335], [8.375, 6.058, 11.553], [3.103, 7.165, 7.913], [0.524, 5.439, 14.412], [9.187, 12.374, 7.444], [3.716, 5.237, 2.139], [14.135, 2.861, 2.684], [5.967, 11.523, 12.875], [2.603, 2.18, 6.015], [1.471, 9.071, 1.886], [10.409, 4.781, 5.939], [4.136, 0.015, 10.459], [7.415, 0.767, 11.834], [1.245, 5.753, 4.63], [5.283, 4.704, 5.287], [10.145, 1.634, 9.581], [4.272, 13.978, 3.526], [11.357, 0.722, 13.592], [0.646, 1.516, 12.706], [13.471, 13.591, 7.515], [3.438, 7.545, 13.025], [1.728, 10.74, 6.695], [5.423, 12.777, 7.363], [11.397, 5.145, 0.476], [4.256, 3.513, 13.104], [7.275, 1.183, 6.874], [7.347, 7.069, 7.764], [12.433, 7.35, 2.853], [0.185, 13.517, 3.941], [4.82, 10.71, 4.187], [11.98, 4.687, 11.854]]}}, "run_times": ["melt and quench on a learned NEP in LAMMPS, and an anneal on PET-MAD-S 1.6, 6 runs (100 atoms): 776 to 1,273 s each on 4 vCPUs (AMD EPYC, Intel Xeon).", "r²SCAN+rVV10 relaxation in VASP, 6 runs (100 atoms): 326 to 850 s each on 16 vCPUs (AMD EPYC, Intel Xeon).", "r²SCAN response to a field in VASP, 4 runs (100 atoms): 1,393 to 4,771 s each on 16 vCPUs (AMD EPYC, Intel Xeon).", "r²SCAN+rVV10 force constants in VASP, 4 runs (100 atoms): 413 to 790 s each on 16 vCPUs (AMD EPYC).", "r²SCAN+rVV10 elastic constants in VASP, 6 runs (100 atoms): 723 to 913 s each on 16 vCPUs (AMD EPYC, Intel Xeon).", "HSE06 levels in VASP, 4 runs (100 atoms): 193 to 271 s each on 16 vCPUs (AMD EPYC).", "r²SCAN optical spectrum in VASP, 4 runs (100 atoms): 346 to 412 s each on 16 vCPUs (AMD EPYC, Intel Xeon)."]}